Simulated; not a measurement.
{"formula": "Cs2V4O9", "space_group": "I-42d", "property": "altermagnetism and spin splitting", "method": {"name": "r²SCAN+U (U = 1 eV on V)", "program": "dft", "known_error": "Its classing of a given order agreed with a second analysis for all 137 antiferromagnets in our tests, so it is as sure as the calculated order and structure."}, "notes": ["These values belong to the calculated collinear order, which may well not be the real one, and another order would have others.", "In the calculated order, spins are opposed in all of the V–V pairs at 2.91 Å and in none at 3.00 Å. The real crystal's pattern can be another.", "The remaining notes are on the crystal's structure and ground state.", "r²SCAN+U can choose the wrong magnetic order, or give one to a crystal that really has none.", "A U can give moments to a compound with one d electron that really has none, as it does the metal SrVO₃, and VO₂, whose ions really pair."], "caution": "Some of these results are doubtful; see the notes after them.", "structure": {"cell": {"a": 5.731, "c": 30.554}, "sites": [["Cs", "8d", 0.2708, 0.25, 0.125], ["V", "16e", 0.1426, 0.7103, 0.0241], ["O", "4a", 0, 0, 0], ["O", "16e", 0.121, 0.6849, 0.4836], ["O", "16e", 0.2149, 0.7359, 0.1753]], "relaxed_in": "r²SCAN+U (U = 1 eV on V)", "starting_structure": "a calculated one from the Materials Project"}, "values": {"is_altermagnet": false, "largest_spin_moment_within_a_sphere_μB": 0.68, "best_other_order_less_best_altermagnet_meV_per_magnetic_atom": null}, "ground_state": {"method": "r²SCAN+U", "program": "dft", "energy_above_hull_meV_per_atom": 0, "magnetic_order": "antiferromagnetic", "kind_of_order_is_decided_in_this_method": false}, "notes_on_the_results": {"notes": ["It isn't an altermagnet, since a translation takes one spin's atoms to the other's, which makes the two spins' bands the same at every k-point. Of the orders that were searched, the best altermagnet lies within 0.5 meV per V of it, which is too close to rank. That compares the best order of each sort on the structure and k-points of the search's rougher runs, and so leaves out what each gains by relaxing.", "The remaining notes are on the crystal's structure and ground state.", "The magnetic order is undecided, since the lowest states are too close to rank with confidence."]}}